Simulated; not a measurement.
{"formula": "LiScTeS4", "space_group": "Imma", "property": "electric field gradients and quadrupole couplings", "method": {"name": "r²SCAN", "program": "dft", "known_error": "In our tests on 74 crystals, 83 quadrupole couplings of various elements lay typically 10% from the measured ones, and within 25% four times in five, though small ones can be far off."}, "notes": ["The gradients are for atoms at rest. Vzz is the tensor's principal value of largest size. A coupling is the size of eQVzz/h, for the isotope's tabulated quadrupole moment Q (Stone, IAEA, INDC(NDS)-0833, 2021). A site's number counts its element's sites in the structure's order.", "Spin–orbit coupling is left out, which can move the gradients at and beside Te. In our tests it moved some heavy elements' by next to nothing, and Bi's in Bi₂Se₃ by over half."], "caution": "Some of these results are doubtful; see the notes after them.", "structure": {"cell": {"a": 7.499, "b": 7.677, "c": 10.908}, "sites": [["Li", "4e", 0, 0.25, 0.6415], ["Sc", "4c", 0.25, 0.25, 0.25], ["Te", "4a", 0, 0, 0], ["S", "8h", 0, 0.0191, 0.2418], ["S", "8i", 0.2477, 0.25, 0.011]], "relaxed_in": "r²SCAN", "starting_structure": "a calculated one from the Alexandria database"}, "values": {"sites": {"Li": {"Vzz_1e21_V_per_m2": 0.047, "asymmetry": 0.87, "isotope": "7Li", "quadrupole_coupling_size_MHz": 0.045, "highest_NQR_line_MHz": 0.025}, "Sc": {"Vzz_1e21_V_per_m2": 1.04, "asymmetry": 0.24, "Vzz_axis": "at 80° to its shortest bond (to S)", "isotope": "45Sc", "quadrupole_coupling_size_MHz": 5.52, "highest_NQR_line_MHz": 1.18}, "Te": {"Vzz_1e21_V_per_m2": -5.64, "asymmetry": 0.39}, "S1": {"Vzz_1e21_V_per_m2": 10.8, "asymmetry": 0.0, "isotope": "33S", "quadrupole_coupling_size_MHz": 18.2, "highest_NQR_line_MHz": 9.08}, "S2": {"Vzz_1e21_V_per_m2": -10.6, "asymmetry": 0.15, "isotope": "33S", "quadrupole_coupling_size_MHz": 17.9, "highest_NQR_line_MHz": 8.97}}}, "ground_state": {"method": "r²SCAN", "program": "dft", "energy_above_hull_meV_per_atom": 42, "magnetic_order": "none"}, "notes_on_the_results": {"notes": ["Where the asymmetry is near 1, Vzz's sign and axis say little.", "The remaining notes are on the crystal's structure and ground state.", "Without spin–orbit coupling, a narrow gap in r²SCAN of a compound of Sb, Te, Hg or Tl can be too wide as well as too narrow."]}, "run_times": {"this_property": ["r²SCAN single point with electric field gradients (14 atoms, 5×5×5 k-mesh): 16 s on 4 vCPUs (Intel Xeon)."]}}